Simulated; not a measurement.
{"formula": "Sr3AlSb3", "space_group": "Cmce", "property": "refractive index and optical absorption", "method": {"name": "r²SCAN+rVV10 by independent particles, moved to HSE06's gap, without excitons, local fields, phonons or spin–orbit coupling", "program": "dft", "known_error": "In our tests on 54 crystals with direct gaps over 1.2 eV, it missed the refractive index measured below the gap by 3% on average, while Abbe numbers were about a quarter too high, and absorption near the edge was often only half the measured."}, "notes": ["If p, d or f levels of Sb form a band edge, spin–orbit coupling mixes them, which can brighten a weak or forbidden transition, though not one that parity forbids, and can shrink the spread between polarisations.", "The onsets share the error of HSE06's gap. In our tests on 150 semiconductors to which it gave 1 to 4 eV, HSE06 missed the measured gap by 0.3 eV on average, and was up to about 1 eV too narrow in ionic ones.", "The remaining notes are on the crystal's structure and ground state.", "Without spin–orbit coupling, a narrow gap in r²SCAN+rVV10 of a compound of Sb, Te, Hg or Tl can be too wide as well as too narrow.", "With spin–orbit coupling a gap in r²SCAN+rVV10 is usually too narrow, so it needn't be nearer the real one than the gap without."], "caution": "Some of these results are doubtful; see the notes after them.", "values": {"refractive_index_at_long_wavelengths": 3.04, "electronic_permittivity": 9.25, "refractive_index_at_589_nm": 3.74, "refractive_index_at_589_nm_by_polarisation": {"along a": 3.83, "along b": 3.77, "along c": 3.64}, "birefringence_at_long_wavelengths": 0.11, "birefringence_at_589_nm": 0.194, "abbe_number": null, "onset_of_direct_absorption_at_1_per_μm_eV": 1.47, "onset_above_band_gap_eV": 0.45, "onset_of_direct_absorption_at_10_per_μm_eV": 1.99, "direct_absorption_at_589_nm_per_μm": 12, "efficiency_of_an_ideal_solar_cell_0.5_μm_thick_by_direct_absorption_percent": 21.9}, "structure": {"cell": {"a": 20.421, "b": 6.906, "c": 13.524}, "sites": [["Sr", "8f", 0, 0.1888, 0.1466], ["Sr", "16g", 0.1758, 0.1968, 0.8703], ["Al", "8d", 0.4138, 0, 0], ["Sb", "8f", 0, 0.2125, 0.3929], ["Sb", "16g", 0.1605, 0.2115, 0.6223]], "relaxed_in": "r²SCAN+rVV10", "starting_structure": "a calculated one from the Materials Project"}, "ground_state": {"method": "r²SCAN+rVV10", "program": "dft", "energy_above_hull_meV_per_atom": 0, "magnetic_order": "none"}, "notes_on_the_results": {"notes": ["Every transition is moved up by 0.23 eV, which makes the least direct gap 1.03 eV, as in HSE06. That is also its band gap.", "The transition across r²SCAN+rVV10's least direct gap, at Γ, is forbidden or nearly so: its Kane energy 2|p|²/m is under 0.01 eV. The first transition at that point whose mean Kane energy is 1 eV or more lies 0.95 eV higher.", "Direct absorption that is under 1 per μm, but can still matter in a thick piece, begins at the least direct gap of 1.03 eV.", "Some polarisation reaches 1 per μm at 1.44 eV, and at 1.57 eV all of them do, a spread of 0.12 eV. By axis, it is first reached at 1.57 eV along a, 1.49 eV along b and 1.44 eV along c.", "Up to 8 eV, the mean ε₂, smoothed, has a peak of 13 at 3.7 eV.", "Light of 589 nm lies above the direct gap, so the index there is the real part of a complex one, which we haven't tested and which can change fast with the wavelength. The mean index doesn't rise from 656 nm to 486, where it is 3.68 and 3.59, so it has no Abbe number.", "Sunlight (AM1.5G) offers 46.8 mA/cm² above the band gap of 1.03 eV, of which a film 500 nm thick on a mirror, with no reflection at its front, absorbs 32.7. With only the radiative loss of a perfect absorber with that gap, a film's efficiency would be 21.9%.", "Spin–orbit coupling, which is left out, narrows the least direct gap by 0.20 eV, and may move the onsets by as much.", "The remaining notes are on the crystal's structure and ground state.", "The ground state's band edges weren't searched for again with spin–orbit coupling, so its gap with that may be too wide."]}, "run_times": {"this_property": ["HSE06 single point (28 atoms, 6 k-points): 93 s on 32 vCPUs (AMD EPYC).", "r²SCAN+rVV10 single point with independent-particle optics, 2 runs (28 atoms, 45 k-points): 47 s (1 k-point for the optics, 106 empty bands) and 35 min (223 empty bands) on 16 vCPUs.", "Together these used 10 vCPU-hours."]}}